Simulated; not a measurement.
{"title": "Diffusion of Ni through ZrSi₂, by Si vacancies", "series": ["Guests in ZrSi₂, on the Si site", "Ni in silicides, on a non-metal's site"], "method": "Plane-wave PAW DFT in our DFT code, in a neutral periodic cell of the ideal crystal, of fixed size, at 0 K, with no zero-point energy or spin–orbit coupling. The learned potential PET-MAD-S 1.6 proposed starting structures, and gives none of the values. r²SCAN relaxed them with quicker settings: a 2×2×2 k-mesh, a smearing of 0.2 eV, coarser grids, larger cores for a host's late metals, and plane waves that fade out around 390 eV. r²SCAN's energies are single points at those structures, on a 5×5×5 mesh (interpolated from a coarser one) with that cutoff at 510 eV and a search for lower electronic and magnetic states, and are extrapolated from a smearing of 0.1 eV to none. PBEsol, RPBE and optB86b-vdW gave single points on the coarse mesh, with spin only where r²SCAN has moments and with those structures stretched to each one's own lattice, and take r²SCAN's correction for the mesh.", "search": "The potential found 54 forms and tried 172 paths between them. r²SCAN then made 33 relaxations, screened the saddles that could matter by single points, and made 29 climbing-image elastic bands, from bent starts. No saddle's vibrations were calculated. The search allows one vacancy, within 5.1 Å of the guest, and at most one host atom on a wrong site, so it leaves out clusters of vacancies. This is diffusion through the perfect lattice, while in a real film grain boundaries are often much faster.", "definitions": "The migration barrier is the highest saddle of the lowest path found on which the guest can travel without end, over the defect's lowest form. The pair has to travel as a whole, so the vacancy must also get round the guest, or leave it and come back. A binding energy is positive where the two attract. The activation energies are the highest saddle over the lone guest on its site, with and without the cost of making the vacancy, and hold at low temperature while few guests are paired. But where a vacancy costs less than the binding energy, most guests on these sites are paired in equilibrium, so the one with equilibrium vacancies counts from the pair, and equals the migration barrier. Clusters aren't allowed for. A guest that prefers another sort of site has to pay that difference too. A removed host atom goes to a reservoir at either of two limits. Each is where the host meets that pure element (hexagonal close-packed Zr; diamond-cubic Si) or, if that comes first, where the other element's vacancies cost nothing. Each method has its own limits, which are named as in r²SCAN. These are outer bounds, which ignore antisites, the host's other compounds and any that the guest would form. A relaxation volume is by how much the defect would swell the crystal at a fixed shape (which the bulk modulus also assumes), and directions are on the conventional cell's three axes.", "known_errors": "Against measurements, the main method's activation energies with equilibrium vacancies, taken at a pure element's chemical potential or midway between the two and not at these records' narrower limits, were 51% off on average (2.25 eV, and at worst 101% too high, for Mo in MoSi₂) for 10 cases in TiC, ZrC, NbC, NiAl, MoSi₂, TiSi₂, CoSi₂ and TiN, and 9 were too high. That misses our mark for the values. The other functionals erred alike. The cell's size and the search's limits explain a part. The rest, which wasn't tested, is probably that real samples are off stoichiometry, and diffuse by clusters of defects or along boundaries. So diffusion in a real film may be many decades faster. The barrier wasn't checked apart from the other terms. In tests, a final mesh 1.6 times as dense moved 9 barriers by 0.01 eV on average (0.4% of their size, and 0.03 eV at most), and 21 vacancies' formation energies by 0.03 eV on average (1.4% of their size, and 0.13 eV at most). Cells of twice the size moved 14 barriers by 0.09 eV on average (3.0% of their size, and 0.39 eV at most), and 12 vacancies' formation energies by 0.07 eV on average (2.3% of their size, and 0.29 eV at most). VASP in our DFT code's place moved 7 barriers by 0.01 eV on average (0.3% of their size, and 0.02 eV at most), and 4 vacancies' formation energies by 0.01 eV on average (0.3% of their size, and 0.02 eV at most). The search can miss a lower path or form. Of 53 routes that a test searched again, twice as hard and with other potentials, 4 ended with a saddle or a resting form over 0.1 eV lower, and 2 with one that much higher, by up to 23% of the barrier. Binding energies are less sure in proportion. The denser mesh moved 7 of them by 0.03 eV on average (9% of their size, and 0.06 eV at most), and the larger cells moved 10 by 0.04 eV (10%, and 0.14 eV at most).", "host": {"name": "ZrSi₂", "structure": "ZrSi₂ type (C49)", "space_group": "Cmcm (63)", "r²SCAN lattice constants, Å": [3.688, 14.868, 3.666], "r²SCAN bulk modulus, GPa": 133, "supercell": "120 sites, at least 13.93 Å from their images", "formation energy, eV per atom": {"r²SCAN": -0.66, "PBEsol": -0.76, "RPBE": -0.63, "optB86b-vdW": -0.67}, "r²SCAN mean Bader charges, e": {"Zr": 1.44, "Si": -0.72}, "r²SCAN chemical potentials, in eV from the pure elements'": {"Zr-rich (where Si vacancies cost nothing)": {"Zr": -0.4, "Si": -0.79}, "Si-rich": {"Zr": -1.99, "Si": 0.0}}}, "values": {"migration barrier, eV": {"r²SCAN": 1.17, "PBEsol": 0.96, "RPBE": 0.95, "optB86b-vdW": 0.92}, "vacancy's formation energy, eV": {"against pure Si": {"r²SCAN": 0.79, "PBEsol": 1.18, "RPBE": 0.83, "optB86b-vdW": 1.02}, "Zr-rich (where Si vacancies cost nothing)": {"r²SCAN": 0.0, "PBEsol": 0.04, "RPBE": 0.0, "optB86b-vdW": 0.02}, "Si-rich": {"r²SCAN": 0.79, "PBEsol": 1.18, "RPBE": 0.83, "optB86b-vdW": 1.02}}, "activation energy with equilibrium vacancies, eV": {"Zr-rich (where Si vacancies cost nothing)": {"PBEsol": 1.35, "RPBE": 1.23, "optB86b-vdW": 1.32}, "Si-rich": {"r²SCAN": 2.2, "PBEsol": 2.49, "RPBE": 2.06, "optB86b-vdW": 2.33}}, "binding energy of the lowest pair, eV": {"PBEsol": -0.35, "RPBE": -0.29, "optB86b-vdW": -0.39}, "activation energy at a fixed concentration of vacancies, eV": {"PBEsol": 1.31, "RPBE": 1.23, "optB86b-vdW": 1.31}, "the path's highest hop that moves the guest": {"in which": "the guest moves 2.04 Å", "its top over the lowest pair, eV": {"r²SCAN": 1.17, "PBEsol": 0.94, "RPBE": 0.93, "optB86b-vdW": 0.89}}, "directions": "That barrier is for travel along [0 0 1] or any equivalent. A vacancy that goes further than 5.1 Å from the guest wasn't tried, and might open more directions at that barrier.", "migration barrier within the (0 1 0) plane or any equivalent (an upper bound), eV": {"r²SCAN": 1.32, "PBEsol": 1.12, "RPBE": 1.08, "optB86b-vdW": 1.05}, "migration barrier in all three dimensions (an upper bound), eV": {"r²SCAN": 2.05, "PBEsol": 1.82, "RPBE": 1.77, "optB86b-vdW": 1.73}}, "rates": {"about": "Each is log₁₀ of a rate in s⁻¹, as ν exp(−E/kT) with that functional's energy. ν is 4.6 THz, the frequency in a sine-shaped well of the limiting hop's r²SCAN height, length and mass. That leaves out the entropy and the number of equivalent hops, which can add two or more decades, and an error of 0.1 eV is 0.75 decades at 400 °C.", "one pair's passages over the highest saddle": {"100 °C": {"r²SCAN": -3.2, "PBEsol": -0.3, "RPBE": -0.1, "optB86b-vdW": 0.3}, "400 °C": {"r²SCAN": 3.9, "PBEsol": 5.5, "RPBE": 5.6, "optB86b-vdW": 5.8}, "800 °C": {"r²SCAN": 7.2, "PBEsol": 8.1, "RPBE": 8.2, "optB86b-vdW": 8.4}}}, "the lowest form, in r²SCAN": {"form": "The guest lies off the sites, 1.99 Å from the nearest. Empty sites: Si (2.1 Å from the guest), Si (4.2 Å from the guest).", "guest's nearest atoms' distances, Å": {"Si": [2.18, 2.2, 2.2, 2.21]}, "guest's Bader charge, e": -1.09, "guest's Bader volume, Å³": 15.8, "guest's moment, μB": 0.0, "relaxation volume, Å³": 0.1, "atoms around the guest (x y z from it, Å)": "Si -0.10 0.89 1.99; Si -0.09 0.85 -2.02; Si 2.03 0.86 -0.01; Si -0.07 -2.21 -0.03; Zr 1.83 -1.33 -1.82; Zr 1.82 -1.33 1.85; Zr 0.01 2.95 -0.01; Zr -1.90 -1.31 -1.85; Zr -1.89 -1.30 1.87"}, "the highest saddle, in r²SCAN": {"on a hop in which": "the guest moves 2.05 Å", "guest's nearest atoms' distances, Å": {"Si": [2.23, 2.24, 2.45, 2.85], "Zr": [2.7, 2.71, 2.87]}, "guest's Bader charge, e": -0.63, "guest's Bader volume, Å³": 15.6, "guest's moment, μB": 0.0, "relaxation volume, Å³": -2.2, "atoms around the guest (x y z from it, Å)": "Si 0.95 0.60 1.93; Si 0.99 0.54 -1.94; Si 0.91 -2.27 -0.01; Zr -0.88 -1.67 1.93; Zr -0.88 -1.67 -1.94; Si 2.80 0.50 -0.01; Zr 1.06 2.67 -0.04; Si -2.61 0.53 1.81; Si -2.66 0.49 -1.83"}, "path": {"about": "Energies here are r²SCAN's with the quicker settings, over form A, which is the lowest with the final ones. These hops can be repeated without end, and each round advances the guest by 3.67 Å along [0 0 1] on average.", "forms": {"A": {"energy, eV": 0.0, "form": "The guest lies off the sites, 1.99 Å from the nearest. Empty sites: Si (2.1 Å from the guest), Si (4.2 Å from the guest)."}, "B": {"energy, eV": 0.2, "form": "The guest is on a site of Si, 0.02 Å from its centre. Empty site: Si (5.0 Å from the guest)."}, "C": {"energy, eV": 0.01, "form": "The guest lies off the sites, 1.98 Å from the nearest. Empty sites: Si (2.0 Å from the guest), Si (4.6 Å from the guest)."}, "D": {"energy, eV": 0.08, "form": "The guest lies off the sites, 2.0 Å from the nearest. Empty sites: Si (2.0 Å from the guest), Si (4.6 Å from the guest)."}, "E": {"energy, eV": 0.29, "form": "The guest is on a site of Si, 0.03 Å from its centre. Empty site: Si (3.4 Å from the guest)."}, "F": {"energy, eV": 0.33, "form": "The guest is on a site of Si, 0.03 Å from its centre. Empty site: Si (4.5 Å from the guest)."}, "G": {"energy, eV": 0.05, "form": "The guest lies off the sites, 1.98 Å from the nearest. Empty sites: Si (2.0 Å from the guest), Si (4.3 Å from the guest)."}, "H": {"energy, eV": 0.01, "form": "The guest lies off the sites, 2.03 Å from the nearest. Empty sites: Si (2.1 Å from the guest), Si (4.0 Å from the guest)."}, "I": {"energy, eV": 0.49, "form": "The guest lies off the sites, 2.01 Å from the nearest. Empty sites: Si (2.0 Å from the guest), Si (2.1 Å from the guest)."}, "J": {"energy, eV": 0.48, "form": "The guest is on a site of Si, 0.02 Å from its centre. Empty site: Si (3.5 Å from the guest)."}, "K": {"energy, eV": 0.55, "form": "The guest is on a site of Si, 0.08 Å from its centre. Empty or shared sites: Si (3.5 Å from the guest), Si (3.5 Å from the guest). An atom of Si lies off the sites, 2.25 Å from the guest."}, "L": {"energy, eV": 0.59, "form": "The guest is on a site of Si, 0.04 Å from its centre. Empty site: Si (3.5 Å from the guest)."}}, "hops": [{"from": "A", "to": "B", "in which": "the guest moves 2.06 Å", "top, eV": 1.11}, {"from": "B", "to": "C", "in which": "the guest moves 2.04 Å", "top, eV": 1.17}, {"from": "C", "to": "D", "in which": "an atom of Si moves 2.75 Å", "top, eV": 0.76}, {"from": "D", "to": "E", "in which": "the guest moves 2.05 Å", "top, eV": 1.14}, {"from": "E", "to": "F", "in which": "an atom of Si moves 1.87 Å", "top, eV": 0.68}, {"from": "F", "to": "E", "in which": "an atom of Si moves 1.87 Å", "top, eV": 0.68}, {"from": "E", "to": "D", "in which": "the guest moves 2.05 Å", "top, eV": 1.14}, {"from": "D", "to": "C", "in which": "an atom of Si moves 2.75 Å", "top, eV": 0.76}, {"from": "C", "to": "B", "in which": "the guest moves 2.04 Å", "top, eV": 1.17}, {"from": "B", "to": "A", "in which": "the guest moves 2.06 Å", "top, eV": 1.11}, {"from": "A", "to": "G", "in which": "an atom of Si moves 2.77 Å", "top, eV": 0.8}, {"from": "G", "to": "H", "in which": "an atom of Si moves 1.67 Å", "top, eV": 0.26}, {"from": "H", "to": "I", "in which": "an atom of Si moves 1.74 Å", "top, eV": 0.66}, {"from": "I", "to": "J", "in which": "the guest moves 2.07 Å", "top, eV": 1.06}, {"from": "J", "to": "K", "in which": "an atom of Si moves 1.76 Å", "top, eV": 0.85}, {"from": "K", "to": "L", "in which": "an atom of Si moves 1.77 Å", "top, eV": 0.94}, {"from": "L", "to": "K", "in which": "an atom of Si moves 1.77 Å", "top, eV": 0.94}, {"from": "K", "to": "J", "in which": "an atom of Si moves 1.76 Å", "top, eV": 0.85}, {"from": "J", "to": "I", "in which": "the guest moves 2.07 Å", "top, eV": 1.06}, {"from": "I", "to": "H", "in which": "an atom of Si moves 1.74 Å", "top, eV": 0.66}, {"from": "H", "to": "G", "in which": "an atom of Si moves 1.67 Å", "top, eV": 0.26}, {"from": "G", "to": "A", "in which": "an atom of Si moves 2.77 Å", "top, eV": 0.8}]}, "run_times": ["r²SCAN relaxation of the perfect supercell, in our DFT code (120 atoms): 83 s on 16 vCPUs (AMD EPYC).", "r²SCAN single points at the full cutoff, on the fine mesh with a search for lower electronic states, and on the coarse mesh, in our DFT code, 13 runs (119 to 120 atoms): 33 to 42 s each on one H100.", "single points in PBEsol, RPBE, optB86b-vdW, in our DFT code, 4 runs (119 to 120 atoms): 12 to 56 s each on one H100.", "relaxations of a reference crystal or molecule in each functional, in our DFT code, 8 runs (1 to 8 atoms): 6 to 105 s each on 8 vCPUs (AMD EPYC, AMD EPYC 9755).", "a search for forms and paths with the learned potential PET-MAD-S 1.6, which only proposes structures (119 atoms): 2,087 s on 8 vCPUs (AMD EPYC).", "a stretch of the search for the lowest path, which is many r²SCAN relaxations and elastic bands, in our DFT code (119 atoms): 616 s on one H100.", "a search for single sites' forms with the learned potential PET-MAD-S 1.6, which only proposes structures, 2 runs (119 to 120 atoms): 280 to 481 s each on 4 vCPUs (AMD EPYC, Intel Xeon).", "r²SCAN relaxations of one site, in our DFT code, 2 runs (119 to 120 atoms): 407 to 427 s each on 8 vCPUs (AMD EPYC, AMD EPYC 9755)."]}